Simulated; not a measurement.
{"formula": "Mn2O3", "space_group": "Pbca", "property": "relaxed structure and ground state", "method": {"name": "RPBE", "program": "dft", "in_general": "The crystal is relaxed with density functional theory in a plane-wave PAW code, using RPBE, a GGA functional, with spin. DFT starts from a learned potential's guess (PET-MAD or PET-OMat) where that lies near the starting structure, and from the starting structure too where the guess goes far. A few collinear magnetic orders are tried wherever a moment survives, and the relaxation keeps the starting symmetry unless such an order lowers it. All this is at 0 K, for perfectly ordered crystals, without zero-point energy, spin–orbit coupling, a Hubbard U or long-range dispersion forces."}, "values": {"volume_Å3_per_atom": 10.96, "density_g_per_cm3": 4.78, "formation_energy_eV_per_atom": -1.548, "band_gap_eV": 0.18, "least_direct_gap_eV": 0.19, "magnetic_order": "antiferromagnetic", "net_spin_moment_μB_per_formula_unit": 0.0, "largest_atomic_spin_moment_μB": 3.24}, "structure": {"cell": {"a": 9.563, "b": 9.588, "c": 9.564}, "sites": [["Mn", "4a", 0, 0, 0], ["Mn", "4b", 0, 0, 0.5], ["Mn", "8c", 0.0103, 0.2468, 0.2158], ["Mn", "8c", 0.2133, 0.0006, 0.7551], ["Mn", "8c", 0.2419, 0.7157, 0.0093], ["O", "8c", 0.0754, 0.6238, 0.1515], ["O", "8c", 0.0829, 0.1251, 0.8562], ["O", "8c", 0.1191, 0.649, 0.4226], ["O", "8c", 0.1356, 0.1494, 0.5886], ["O", "8c", 0.1451, 0.5797, 0.8812], ["O", "8c", 0.1545, 0.0866, 0.1359]], "relaxed_in": "RPBE", "starting_structure": "a measured one from the Crystallography Open Database", "before_relaxation": {"space_group": "Pbca", "cell": {"a": 9.405, "b": 9.423, "c": 9.416}, "sites": [["Mn", "4a", 0, 0, 0], ["Mn", "4b", 0, 0, 0.5], ["Mn", "8c", 0.0059, 0.2475, 0.2152], ["Mn", "8c", 0.2147, 0.0013, 0.753], ["Mn", "8c", 0.2456, 0.7149, 0.0046], ["O", "8c", 0.0805, 0.6276, 0.1492], ["O", "8c", 0.0851, 0.1299, 0.8557], ["O", "8c", 0.1241, 0.6469, 0.4196], ["O", "8c", 0.1343, 0.1471, 0.5869], ["O", "8c", 0.1443, 0.5824, 0.8745], ["O", "8c", 0.1503, 0.0847, 0.133]]}}, "measured": ["Measured at an unlisted temperature: a = 9.405 Å, b = 9.423 Å and c = 9.416 Å (Geller, Acta Crystallographica B, 1971; COD 9007520). The relaxed volume is 5.1% larger. In the measured cell, the relaxed fractional coordinates put every atom within 0.07 Å of its measured place."], "notes_on_the_results": {"notes": ["Relaxed Mn₂O₃: space group Pbca, 80 atoms in the primitive cell, 10.96 Å³ per atom, 4.78 g/cm³", "Neighbours: Mn1 and Mn2 have 6 O at 1.95 to 2.14 Å [MnO₆ octahedron, angles 84 to 96°]. Mn3 and Mn4 have 6 O at 1.90 to 2.42 Å. Mn5 has 6 O (4 at 1.90 to 2.01 and 2 at 2.27 to 2.39 Å). O1, O4 and O6 have 4 Mn at 1.90 to 2.27 Å. O2, O3 and O5 have 4 Mn (3 at 1.94 to 2.04 and 1 at 2.33 to 2.42 Å). The shortest Mn–Mn distance is 3.10 Å.", "Formation energy: −1.548 eV per atom, from α-Mn (space group I-43m, taken as ferrimagnetic, unlike the real metal) and O₂ molecules.", "Magnetism: antiferromagnetic, with no net moment. Spins are opposed in half of the Mn3–Mn5 pairs at 3.10 Å and in half of the Mn2–Mn5 pairs at 3.10 Å. The moments within atomic spheres, whose radii are about 0.4 of each atom's shortest bond and so grow with it, are Mn1 ±3.22; Mn2 ±3.14; Mn3 ±3.24 and ±3.19; Mn4 ±3.21 and ±3.10; Mn5 ±3.19 and ±3.09; O1 ±0.04; O3 ±0.04; O4 ±0.04; O6 ±0.06 μB.", "This is the lowest state found from 80 collinear starts. On the structure relaxed from parallel spins, rougher runs with fewer k-points give the states these energies in meV per Mn, by the share of Mn–Mn pairs that are opposed: this order (1/3 at 3.16 Å, 1/3 at 3.18 Å, 1/3 at 3.64 Å and 2/3 at 3.65 Å), −1.6; parallel, 0; 29% at 3.16 Å, 5/12 at 3.18 Å, 29% at 3.64 Å and 7/12 at 3.65 Å, +0.4; 1/6 at 3.16 Å, 1/3 at 3.18 Å, 1/3 at 3.64 Å and half at 3.65 Å, +2.2; all at 3.16 Å, none at 3.18 Å, all at 3.64 Å and none at 3.65 Å, +67. With each relaxed and with the full k-points, this state lies 16.5 meV per Mn below parallel spins. The list leaves out further states, from +3.0 up.", "This order shifts atoms by up to 0.03 Å, which is averaged out in the structure above. Before that averaging, half of Mn5 has 6 O (4 at 1.89 to 2.01 and 2 at 2.31 to 2.34 Å) and half has 6 O at 1.92 to 2.43 Å; Mn1 has 6 O (3 at 1.97, 1 at 2.01 and 2 at 2.14 Å); half of Mn3 has 6 O at 1.93 to 2.43 Å and half has 6 O at 1.91 to 2.40 Å.", "Band gap (RPBE): 0.18 eV, indirect, from the zone-boundary point k = (0, 0, 0.5) to a point near k = (0.25, 0, 0.25). At their nearest, the two edges' k-points lie 0.23 Å⁻¹ apart. The least direct gap is 0.19 eV, at a point near k = (0.25, 0, 0.25). Here k is in the reciprocal axes of the conventional cell."]}, "run_times": {"this_calculation": ["The learned potential PET-OMat, first guess at the structure, which DFT may not use (80 atoms): 12 s on 4 vCPUs (Intel Xeon).", "RPBE single point, 90 runs (spin-polarised): from 22 s (80 atoms, 3×3×3 k-mesh, light settings) to 15 min (80 atoms, 108 k-points) on 16 vCPUs, summing to 2.1 h.", "RPBE relaxation, 18 runs (80 atoms, spin-polarised): from 85 s (54 k-points, 2 steps) to 30 min (54 k-points, 14 steps) on 16 vCPUs, summing to 2.6 h.", "RPBE single point with band energies, 2 runs (80 atoms, 54 k-points, spin-polarised): 3.4 min (bands at 42 k-points) and 5.0 min (bands at 49 k-points) on 16 vCPUs.", "Together these used 79 vCPU-hours."]}}